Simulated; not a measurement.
{"formula": "AgBSe2", "space_group": "I-42d", "property": "Bader charges", "method": {"name": "r²SCAN, with Bader's analysis of the density", "program": "our DFT code", "known_error": "In our tests on over 100 crystals, our DFT code's and VASP's mean charges of an element differed by 0.01 e in the median, and by about 0.3 e at most, in perchlorates, where our DFT code's match a calculation with all the electrons."}, "notes": ["A Bader charge is not an oxidation state: in a salt it's usually smaller, and in an alloy it also counts how the atoms share the space.", "Our own script averages the atoms' charges, and gives any maximum of the density on a bond between two like atoms of a non-metal or metalloid to those atoms.", "The remaining notes are on the crystal's structure and ground state.", "r²SCAN puts Cu's and Ag's filled d levels too high, so such a compound's gap is typically 0.6 to 1.1 eV too narrow, and can close."], "structure": {"cell": {"a": 5.79, "c": 9.119}, "sites": [["Ag", "4a", 0, 0, 0], ["B", "4b", 0, 0, 0.5], ["Se", "8d", 0.3302, 0.25, 0.125]], "relaxed_in": "r²SCAN", "starting_structure": "a calculated one from the Alexandria database"}, "values": {"mean_charges_e": {"Ag": 0.36, "B": 0.79, "Se": -0.58}, "mean_basin_volumes_Å3": {"Ag": 20.6, "B": 7.1, "Se": 24.4}}, "ground_state": {"method": "r²SCAN", "program": "our DFT code", "energy_above_hull_meV_per_atom": 54, "magnetic_order": "none"}, "run_times": {"this_property": ["Our DFT code, r²SCAN single point with Bader charges (8 atoms, 245 k-points): 9 s on 4 vCPUs (AMD EPYC)."]}}